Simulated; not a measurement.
{"formula": "YMgGe", "space_group": "Pnma", "property": "electric field gradients and quadrupole couplings", "method": {"name": "r²SCAN", "program": "dft", "known_error": "In our tests on 74 crystals, none a known magnet or with a U, 83 quadrupole couplings lay typically 10% from the measured ones, but small ones can be far off, and in four salts with nearly degenerate d orbitals Fe's Mössbauer splittings were mostly 1.6 to 3 times too large."}, "notes": ["The gradients are for atoms at rest. Vzz is the tensor's principal value of largest size. A coupling is the size of eQVzz/h, for the isotope's tabulated quadrupole moment Q (Stone, IAEA, INDC(NDS)-0833, 2021).", "The gradients are those of the magnetic state, whose order, uneven filling of the orbitals or slight distortion can give a site a gradient or an asymmetry that the structure's symmetry forbids. Where it makes a site's atoms differ, the largest is given. An NQR line leaves out the hyperfine field of that order, which would split it."], "caution": "Some of these results are doubtful; see the notes after them.", "structure": {"cell": {"a": 7.224, "b": 4.231, "c": 8.651}, "sites": [["Y", "4c", 0.0295, 0.25, 0.1724], ["Mg", "4c", 0.1429, 0.25, 0.5594], ["Ge", "4c", 0.2639, 0.25, 0.8737]], "relaxed_in": "r²SCAN", "starting_structure": "a calculated one from the Alexandria database"}, "values": {"sites": {"Y": {"Vzz_1e21_V_per_m2": -1.99, "asymmetry": 0.85}, "Mg": {"Vzz_1e21_V_per_m2": 0.38, "asymmetry": 0.82, "Vzz_axis": "at 75° to its shortest bond (to Ge)", "isotope": "25Mg", "quadrupole_coupling_size_MHz": 1.81, "highest_NQR_line_MHz": 0.494}, "Ge": {"Vzz_1e21_V_per_m2": 7.85, "asymmetry": 0.1, "isotope": "73Ge", "quadrupole_coupling_size_MHz": 37.2, "highest_NQR_line_MHz": 6.19}}}, "ground_state": {"method": "r²SCAN", "program": "dft", "energy_above_hull_meV_per_atom": 50, "magnetic_order": "ferromagnetic"}, "notes_on_the_results": {"notes": ["At Mg, a coarser mesh of k-points changes the gradient by 15%.", "At Y and Ge, a coarser mesh of k-points may change the gradient by up to a quarter, or by 0.04 × 10²¹ V/m² where it is small.", "Where the asymmetry is near 1, Vzz's sign and axis say little.", "The remaining notes are on the crystal's structure and ground state.", "The crystal lies 50 meV per atom above another structure of this formula, one built by analogy with a form of TbMgSn, in space group I4/mmm.", "DFT often gives a metal weak moments that the real one lacks, so this one's may not be real."]}, "run_times": {"this_property": ["r²SCAN single point with electric field gradients, 2 runs (12 atoms, spin-polarised): 49 s (320 k-points) and 91 s (720 k-points) on 16 vCPUs (AMD EPYC)."]}}